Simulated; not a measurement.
{"material": "amorphous SiO₂/largely crystalline HfO₂ with an oxide layer of 75% Tb and 25% Mg", "family": "dipole layers between amorphous silica and largely crystalline hafnia", "design": {"dopant": "Tb", "codopant": "Mg", "share": 25}, "added_cations_1e14_per_cm2": {"Mg": 1.81, "Tb": 5.44}, "method": "Learned potentials made this structure. NEP89 quenched the two films, and PET-MAD relaxed them, and then, with every mass set to 25 u, melted the middle of the stack at 5000 K, held it at 3200 K for 4.5 ps, cooled it to 1400 K in 9 ps and then to 100 K, and relaxed it. r²SCAN in our DFT code at 500 eV (PAW, Γ point, dipole correction) then relaxed it for up to 12 steps, towards 0.12 eV/Å. Atoms tagged 0 stayed where the potentials put them, and those tagged 2 moved as one body. The undoped stacks' and crystalline oxides' values were calculated beforehand in our DFT code, with the same PAW files. A threshold shift is the vacuum step of a blank, which is the same stack with a layer of HfO₂, less this stack's. The learned potential is poor for open 4f shells, so it melted Y in place of Tb, and only the DFT relaxation tells the two apart. There Tb is trivalent, with its 4f electrons held in the core, so their levels are left out of the gap.", "check_against_measurements": "This method missed its check: for six elements, differences between mean shifts were 0.32 V off, where 0.25 was allowed and predicting no change gives 0.44. That supports a large change's direction, and not its size. The other quantities are unchecked. No measured shift was compared for Tb.", "limits": "There is no silicon channel, gate metal or fixed charge, and the layer was put at the interface by hand. The potentials have no explicit long-range electrostatics. PET-MAD's energies favour large dipoles more than r²SCAN's do, so it probably exaggerates differences between layers. The slab's free faces can set its gap. The melt's height is fixed by an assumed volume for each oxide, which the added thickness mostly repeats.", "note": "This is one small glass. Its step scatters from glass to glass by 0.6 to 1.2 V, depending on the layer, so only the mean of many is a prediction. A state's shares are as our DFT code divides it among the atoms, and another division would give other shares.", "caution": "Some of these results are doubtful; see the notes after them.", "zero_of_the_shifts": "The blank only adds HfO₂ to HfO₂, which should shift nothing, yet its vacuum step lies 0.26 ± 0.05 V from that of the stack with no layer, for an unknown cause. So the zero of these shifts is unsure by about that much, and those from the blank were mostly more negative than the measured ones.", "threshold_shift_of_all_cells_V": {"mean": -0.389, "standard_error": 0.071, "cells": 128, "mean_from_the_stack_with_no_layer": -0.124}, "r2SCAN": {"vacuum_step_hafnia_less_silica_eV": 1.191, "slab_gap_eV": 2.569, "highest_filled_state_shares": {"Si": 0.0, "O": 0.96, "Hf": 0.04, "Tb": 0.0, "Mg": 0.0}, "lowest_empty_state_shares": {"Si": 0.34, "O": 0.65, "Hf": 0.0, "Tb": 0.01, "Mg": 0.0}, "threshold_shift_V": -2.664, "largest_force_left_eV_per_angstrom": 0.079, "dopants": {"Mg": {"effective_coordination_number": 4.77, "oxygen_bond_angstrom": 2.045, "share_of_its_oxygens_on_Si": 0.44, "share_of_its_oxygens_on_Hf": 0.44}, "Tb": {"effective_coordination_number": 4.97, "oxygen_bond_angstrom": 2.252, "share_of_its_oxygens_on_Si": 0.41, "share_of_its_oxygens_on_Hf": 0.59}}, "Si_O_Si_bridges": 42, "oxygens_on_one_Si": 11, "O_O_bonds": 0}, "structure_from_the_learned_potentials": {"cell_angstrom": [10.5, 10.5, 29.0], "elements": "Si Si O O O O O Si O O Si O O O Si O O O Si O O Si Si O O O O Si O O O O Si O Si O Si O Si O O O O O Si O Si Si Si O O Si Si O O O O O O Si O O O O O Si O Si Si O Si O O O O Hf O Hf Hf Hf O O O O O O Hf Hf Hf O O O Hf Hf Hf O O O O O Hf O O O O Hf Hf O O Hf O Hf O O O Hf Hf O O O Hf Hf O O Hf O Hf Hf O Hf O Hf O O O O O O O O O O O O O O O O Tb Tb Tb O Tb O O O O O Tb Mg O Tb Mg", "tags": "0001110101000000110010010001101100011110110111111000000001011011000101102221221221121121121221121121222211112222121212121211112221221111111122221111111111111111111", "positions_angstrom": [[7.484, 8.54, 6.187], [7.099, 0.85, 6.176], [1.597, 6.34, 5.845], [6.084, 0.761, 12.253], [3.174, 5.438, 12.249], [9.898, 6.439, 12.434], [4.735, 9.194, 8.854], [1.719, 9.298, 11.506], [6.748, 2.186, 5.309], [8.373, 0.036, 11.338], [2.865, 2.581, 6.312], [6.34, 3.605, 7.42], [8.898, 7.745, 6.234], [1.711, 3.65, 5.875], [1.023, 4.974, 6.486], [5.766, 0.5, 7.075], [1.367, 6.248, 10.364], [7.576, 5.37, 11.851], [5.43, 6.338, 5.951], [4.28, 2.982, 5.672], [5.307, 3.791, 11.843], [6.027, 9.98, 8.326], [9.657, 0.68, 8.006], [7.466, 2.639, 10.989], [5.428, 6.012, 7.566], [2.886, 7.628, 7.802], [1.308, 4.886, 8.088], [3.697, 4.131, 11.53], [7.819, 7.7, 13.267], [9.919, 5.189, 6.294], [6.546, 0.418, 9.574], [6.923, 9.239, 15.717], [6.574, 5.019, 8.202], [10.076, 2.051, 8.8], [5.82, 3.424, 5.879], [0.128, 2.368, 11.622], [7.083, 0.991, 11.013], [10.143, 8.907, 15.947], [8.393, 6.832, 12.018], [6.456, 7.503, 5.521], [1.586, 3.04, 9.895], [9.921, 4.488, 9.797], [7.07, 8.876, 7.735], [2.016, 8.304, 12.716], [6.779, 4.139, 11.153], [6.414, 4.768, 9.735], [7.919, 1.799, 16.255], [1.542, 1.79, 12.382], [9.181, 9.351, 10.538], [3.097, 2.569, 7.911], [2.08, 8.963, 5.716], [1.762, 10.338, 6.546], [2.645, 7.499, 6.197], [8.332, 1.097, 7.196], [2.472, 10.2, 7.99], [7.482, 9.965, 5.375], [10.321, 6.966, 8.245], [2.553, 8.831, 10.189], [4.007, 6.961, 5.508], [0.354, 5.792, 9.314], [2.011, 0.4, 11.682], [2.395, 1.121, 5.791], [9.384, 9.94, 9.026], [3.689, 4.326, 9.869], [0.201, 0.15, 6.875], [9.241, 6.435, 7.124], [7.943, 5.784, 7.815], [10.497, 2.953, 10.095], [3.154, 8.936, 8.723], [0.114, 9.185, 11.213], [2.565, 3.731, 8.907], [5.884, 4.93, 5.223], [5.543, 4.207, 21.761], [5.545, 7.708, 21.754], [8.07, 0.714, 21.955], [0.316, 4.219, 19.627], [8.068, 7.712, 21.952], [4.286, 0.708, 23.338], [2.817, 2.392, 18.26], [9.536, 4.21, 23.35], [2.816, 7.704, 21.945], [9.766, 5.881, 16.143], [1.573, 2.47, 20.041], [0.296, 0.72, 21.757], [1.098, 1.347, 17.708], [5.189, 6.18, 18.053], [4.288, 4.206, 23.343], [7.756, 0.859, 19.57], [5.848, 7.785, 19.522], [5.576, 2.46, 23.718], [4.998, 8.85, 17.745], [0.292, 4.208, 21.767], [9.536, 7.711, 23.339], [5.98, 7.478, 16.471], [3.051, 5.959, 18.609], [3.137, 2.454, 23.773], [1.629, 5.698, 20.101], [1.402, 6.243, 14.461], [0.328, 9.462, 23.701], [6.584, 3.821, 17.796], [1.705, 9.458, 22.234], [0.294, 7.706, 21.756], [2.82, 0.711, 21.947], [3.138, 9.456, 23.759], [8.796, 3.117, 16.503], [0.399, 0.743, 19.538], [5.908, 4.24, 19.607], [6.731, 5.658, 15.976], [8.387, 5.966, 23.772], [9.54, 0.712, 23.341], [5.547, 0.718, 21.759], [1.701, 2.458, 22.247], [2.691, 9.906, 16.519], [5.576, 9.459, 23.705], [1.624, 9.656, 19.875], [6.952, 5.96, 22.243], [5.048, 4.292, 16.458], [8.068, 4.211, 21.964], [7.523, 7.805, 17.818], [3.138, 5.961, 23.769], [8.34, 4.924, 17.116], [6.955, 9.462, 22.242], [9.372, 2.075, 19.738], [6.693, 6.015, 20.14], [8.557, 9.427, 16.992], [6.853, 9.531, 20.062], [4.285, 7.705, 23.333], [1.7, 5.955, 22.246], [8.389, 9.461, 23.77], [2.88, 9.1, 18.357], [0.327, 5.962, 23.717], [6.952, 2.462, 22.249], [4.018, 2.497, 16.598], [6.6, 2.062, 15.348], [7.233, 0.914, 17.58], [2.006, 7.336, 17.641], [4.019, 3.988, 18.991], [6.708, 2.475, 20.136], [3.371, 5.432, 16.451], [1.505, 4.3, 17.944], [8.389, 2.46, 23.777], [5.576, 5.959, 23.71], [0.328, 2.458, 23.72], [2.817, 4.207, 21.961], [4.75, 4.239, 14.505], [1.306, 1.562, 13.936], [5.016, 7.695, 14.687], [4.694, 0.224, 14.5], [6.125, 9.307, 13.696], [9.961, 7.234, 14.524], [4.916, 0.37, 16.642], [9.009, 0.668, 15.822], [0.908, 0.352, 15.713], [9.323, 10.149, 18.747], [3.815, 7.628, 19.586], [9.176, 4.955, 18.896], [2.938, 2.79, 12.172], [3.716, 0.682, 18.609], [5.037, 2.161, 13.737], [1.382, 6.457, 12.265], [8.409, 7.884, 10.697], [3.55, 6.152, 14.299], [1.245, 5.691, 16.412]]}, "structure_after_r2SCAN": {"cell_angstrom": [10.5, 10.5, 29.0], "elements": "Si Si O O O O O Si O O Si O O O Si O O O Si O O Si Si O O O O Si O O O O Si O Si O Si O Si O O O O O Si O Si Si Si O O Si Si O O O O O O Si O O O O O Si O Si Si O Si O O O O Hf O Hf Hf Hf O O O O O O Hf Hf Hf O O O Hf Hf Hf O O O O O Hf O O O O Hf Hf O O Hf O Hf O O O Hf Hf O O O Hf Hf O O Hf O Hf Hf O Hf O Hf O O O O O O O O O O O O O O O O Tb Tb Tb O Tb O O O O O Tb Mg O Tb Mg", "tags": "0001110101000000110010010001101100011110110111111000000001011011000101102221221221121121121221121121222211112222121212121211112221221111111122221111111111111111111", "positions_angstrom": [[7.484, 8.54, 6.187], [7.099, 0.85, 6.176], [1.597, 6.34, 5.845], [6.036, 0.856, 12.235], [3.137, 5.511, 12.246], [9.856, 6.51, 12.422], [4.735, 9.194, 8.854], [1.716, 9.362, 11.497], [6.748, 2.186, 5.309], [8.358, 0.104, 11.318], [2.865, 2.581, 6.312], [6.34, 3.605, 7.42], [8.898, 7.745, 6.234], [1.711, 3.65, 5.875], [1.023, 4.974, 6.486], [5.766, 0.5, 7.075], [1.344, 6.263, 10.38], [7.551, 5.431, 11.823], [5.43, 6.338, 5.951], [4.28, 2.982, 5.672], [5.282, 3.873, 11.846], [6.027, 9.98, 8.326], [9.657, 0.68, 8.006], [7.436, 2.69, 10.959], [5.428, 6.012, 7.566], [2.886, 7.628, 7.802], [1.308, 4.886, 8.088], [3.672, 4.208, 11.541], [7.763, 7.781, 13.231], [9.919, 5.189, 6.294], [6.533, 0.431, 9.564], [6.9, 9.389, 15.737], [6.574, 5.019, 8.202], [10.076, 2.051, 8.8], [5.82, 3.424, 5.879], [0.114, 2.407, 11.625], [7.049, 1.04, 11.012], [10.08, 9.032, 15.98], [8.358, 6.901, 12.01], [6.456, 7.503, 5.521], [1.573, 3.017, 9.872], [9.914, 4.489, 9.775], [7.07, 8.876, 7.735], [2.012, 8.374, 12.701], [6.754, 4.189, 11.156], [6.383, 4.795, 9.726], [7.891, 1.936, 16.274], [1.543, 1.844, 12.379], [9.164, 9.404, 10.544], [3.097, 2.569, 7.911], [2.08, 8.963, 5.716], [1.762, 10.338, 6.546], [2.645, 7.499, 6.197], [8.332, 1.097, 7.196], [2.472, 10.2, 7.99], [7.482, 9.965, 5.375], [10.321, 6.966, 8.245], [2.553, 8.857, 10.187], [4.007, 6.961, 5.508], [0.345, 5.797, 9.325], [2.013, 0.465, 11.648], [2.395, 1.121, 5.791], [9.364, 9.945, 9.01], [3.658, 4.364, 9.869], [0.201, 0.15, 6.875], [9.241, 6.435, 7.124], [7.943, 5.784, 7.815], [10.487, 2.957, 10.096], [3.154, 8.936, 8.723], [0.112, 9.267, 11.188], [2.56, 3.727, 8.915], [5.884, 4.93, 5.223], [5.5, 4.417, 21.78], [5.503, 7.918, 21.774], [8.028, 0.924, 21.975], [0.274, 4.402, 19.657], [8.025, 7.922, 21.972], [4.244, 0.917, 23.358], [2.762, 2.577, 18.265], [9.494, 4.42, 23.37], [2.774, 7.914, 21.965], [9.72, 6.012, 16.176], [1.545, 2.664, 20.044], [0.253, 0.93, 21.776], [1.052, 1.52, 17.717], [5.134, 6.358, 18.065], [4.245, 4.415, 23.363], [7.72, 1.066, 19.614], [5.812, 7.983, 19.581], [5.534, 2.669, 23.738], [4.961, 9.032, 17.789], [0.249, 4.418, 21.787], [9.494, 7.921, 23.358], [5.937, 7.644, 16.531], [2.996, 6.148, 18.642], [3.094, 2.663, 23.792], [1.59, 5.886, 20.117], [1.322, 6.36, 14.453], [0.285, 9.672, 23.721], [6.531, 4.006, 17.825], [1.662, 9.668, 22.253], [0.252, 7.916, 21.776], [2.778, 0.92, 21.967], [3.095, 9.665, 23.779], [8.738, 3.274, 16.521], [0.358, 0.938, 19.567], [5.851, 4.434, 19.645], [6.694, 5.837, 16.006], [8.344, 6.176, 23.791], [9.497, 0.921, 23.361], [5.504, 0.928, 21.778], [1.658, 2.668, 22.266], [2.666, 10.049, 16.542], [5.533, 9.668, 23.725], [1.587, 9.857, 19.897], [6.91, 6.17, 22.263], [4.995, 4.478, 16.506], [8.025, 4.421, 21.984], [7.489, 7.967, 17.845], [3.095, 6.17, 23.789], [8.281, 5.07, 17.157], [6.912, 9.672, 22.262], [9.34, 2.278, 19.762], [6.646, 6.208, 20.15], [8.522, 9.583, 17.054], [6.812, 9.728, 20.074], [4.242, 7.915, 23.353], [1.657, 6.165, 22.266], [8.346, 9.671, 23.79], [2.844, 9.273, 18.404], [0.284, 6.172, 23.737], [6.91, 2.671, 22.268], [3.983, 2.671, 16.597], [6.583, 2.163, 15.343], [7.2, 1.085, 17.602], [1.962, 7.519, 17.671], [3.982, 4.17, 18.965], [6.674, 2.682, 20.146], [3.32, 5.608, 16.456], [1.453, 4.476, 17.96], [8.346, 2.67, 23.797], [5.533, 6.169, 23.73], [0.286, 2.667, 23.74], [2.774, 4.416, 21.98], [4.728, 4.405, 14.534], [1.318, 1.646, 13.93], [4.966, 7.838, 14.735], [4.636, 0.352, 14.524], [6.068, 9.426, 13.737], [9.868, 7.348, 14.559], [4.896, 0.54, 16.69], [8.983, 0.811, 15.849], [0.876, 0.467, 15.755], [9.287, 10.343, 18.782], [3.774, 7.809, 19.616], [9.134, 5.129, 18.918], [2.911, 2.864, 12.15], [3.663, 0.871, 18.621], [5.008, 2.299, 13.793], [1.328, 6.527, 12.296], [8.398, 7.942, 10.674], [3.502, 6.296, 14.314], [1.196, 5.842, 16.444]]}, "notes_on_the_results": {"known_limit": "Where our DFT code holds a lanthanide's 4f shell in the core, it uses pslibrary's PAW files with an added f projector. That projector was set by agreement with VASP, so a repeat in VASP isn't wholly independent. "}, "run_times": ["melt and quench of 2 cells with the learned potential PET-MAD, 64 runs (163 atoms): 2,876 to 5,284 s each on 4 vCPUs (AMD EPYC, Intel Xeon).", "r²SCAN relaxation in our DFT code, 128 runs (163 atoms): 132 to 1,214 s each on 16 vCPUs (AMD EPYC, Intel Xeon).", "HSE06 single point in our DFT code, 4 runs (163 atoms): 536 to 1,090 s each on 16 vCPUs (AMD EPYC, Intel Xeon)."]}